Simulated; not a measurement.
{"formula": "Mg3MnTe4", "space_group": "Pmn2_1", "property": "band gap", "method": {"name": "HSE06, without phonons or spin–orbit coupling, but for the values that name the coupling", "program": "dft", "known_error": "In our tests on eight chalcogenides of divalent manganese, HSE06 missed the measured gap by 0.3 eV on average, and was about 1 eV too narrow in the one oxide."}, "notes": ["Whether the gap is direct is judged in the zone of the magnetic cell, which is twice as large as the crystal's primitive cell and folds its bands.", "Excitations within a partly filled d shell can absorb light far below this gap.", "That is with the moments along c, and is only an estimate, since a magnet's band edges may be other states in the two methods.", "The remaining notes are on the crystal's structure and ground state.", "r²SCAN+rVV10 can choose the wrong magnetic order, or give one to a crystal that really has none."], "caution": "The crystal's structure or ground state is in some doubt; see the notes after the results.", "structure": {"cell": {"a": 9.067, "b": 7.849, "c": 7.399}, "sites": [["Mg", "2a", 0, 0.1649, 0], ["Mg", "4b", 0.2496, 0.3327, 0.4995], ["Mn", "2a", 0, 0.8326, 0.4995], ["Te", "2a", 0, 0.1611, 0.6224], ["Te", "2a", 0, 0.8319, 0.1297], ["Te", "4b", 0.2468, 0.6687, 0.622]], "relaxed_in": "r²SCAN+rVV10", "starting_structure": "a calculated one from the Alexandria database"}, "values": {"band_gap_eV": 3.28, "gap_type": "direct", "least_direct_gap_eV": 3.28, "band_gap_with_spin_orbit_eV": 3.11}, "ground_state": {"method": "r²SCAN+rVV10", "program": "dft", "energy_above_hull_meV_per_atom": 11, "band_gap_eV": 2.62, "band_gap_with_spin_orbit_eV": 2.45, "magnetic_order": "antiferromagnetic"}, "notes_on_the_results": {"notes": ["The gap with spin–orbit coupling is HSE06's, less the 0.17 eV that the coupling takes from the gap in r²SCAN+rVV10 on this structure.", "The remaining notes are on the crystal's structure and ground state.", "The ground state's band edges weren't searched for again with spin–orbit coupling, so its gap with that may be too wide."]}, "run_times": {"this_property": ["HSE06 single point with band energies (32 atoms, 9 k-points, bands at 3 k-points, spin-polarised): 13 min on 32 vCPUs (Intel Xeon)."]}}